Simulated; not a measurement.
{"formula": "V3Ni5Sb5", "space_group": "C2", "property": "spin–orbit splittings at the band edges", "method": {"name": "r²SCAN with spin–orbit coupling", "program": "dft", "known_error": "In our tests on 11 semiconductors with no atom heavier than tellurium, r²SCAN's split-off energies were typically 5% under the measured ones (in Carrier and Wei, arXiv:cond-mat/0403409), while its gaps are usually too narrow, and its spin splittings have had only one test against measurement (Sakano et al., arXiv:1205.3005)."}, "notes": ["The bands, and so the gap, were made self-consistent with spin–orbit coupling, with no atom moved.", "Coordinates of k are in the reciprocal axes of the conventional cell."], "caution": "The crystal's structure or ground state is in some doubt; see the notes after the results.", "values": {"r²SCAN_gap_without_the_coupling_eV": 0.47, "r²SCAN_gap_with_the_coupling_eV": 0.47, "valence_top_at": "zone-boundary point k = (0.5, 0.5, 0)", "conduction_bottom_at": "near k = (0.33, 0, −0.58)", "valence_spin_splitting_meV": 0, "valence_spin_splitting_coefficient_α_eV_Å": 0.1, "conduction_spin_splitting_meV": 11}, "structure": {"cell": {"a": 12.741, "b": 5.799, "c": 9.057, "beta": 134.96}, "sites": [["V", "2a", 0, 0, 0], ["V", "4c", 0.1971, 0.9885, 0.7966], ["Ni", "2b", 0, 0.1976, 0.5], ["Ni", "4c", 0.1099, 0.7602, 0.9169], ["Ni", "4c", 0.196, 0.238, 0.2751], ["Sb", "2a", 0, 0.5033, 0], ["Sb", "4c", 0.1146, 0.9821, 0.405], ["Sb", "4c", 0.1763, 0.4878, 0.7775]], "relaxed_in": "r²SCAN", "starting_structure": "a calculated one from the Open Quantum Materials Database"}, "ground_state": {"method": "r²SCAN", "program": "dft", "energy_above_hull_meV_per_atom": 0, "magnetic_order": "none"}, "notes_on_the_results": {"notes": ["Without the coupling, neither edge is a threefold level that lies clear of the other bands, so no split-off energy is given.", "Spins at the valence edge: the band's two branches lie within 1 meV of each other. Near the zone-boundary point k = (0.5, 0.5, 0) they part by 2αk, with a linear coefficient α of 0.10 eV Å roughly along [0 1 −2], under 0.05 roughly along [1 −3 0], and next to nothing at right angles to both. The spins mix Rashba's pattern with a radial one. Their component along any one axis makes up at most 78% of their squared length, with each direction of k weighted by its splitting squared. The points that are equivalent to it, or nearly, have other axes, and over them all the share is 65%. Rashba's pattern makes up 38% of the spins' squared length, with the same weights.", "Spins at the conduction edge: the band's two branches lie 11 meV apart. The edge lies 0.184 Å⁻¹ from the zone-boundary point k = (0, 0, 0.5), where time reversal makes them meet, and 6.2 meV lower than the band there. Near that point they part by 2αk, with α of 0.12 eV Å along [0 1 0], 0.10 roughly along [0 0 1], and next to nothing at right angles to both. But the edge lies in a direction in which they part far less, so it has been moved by something else, and no linear coefficient describes it.", "The remaining notes are on the crystal's structure and ground state.", "Without spin–orbit coupling, a narrow gap in r²SCAN of a compound of Sb, Te, Hg or Tl can be too wide as well as too narrow."]}, "run_times": {"this_property": ["r²SCAN+SOC single point with band energies (13 atoms, 72 k-points, with a search for the band edges over many further k-points): 2.5 min on 16 vCPUs (Intel Xeon)."]}}